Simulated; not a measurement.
{"formula": "Sr4BiP2", "space_group": "I-42d", "property": "orbital make-up of the electronic states", "method": {"name": "r²SCAN+rVV10, with Löwdin's projections of the states", "program": "our DFT code", "known_error": "In our tests on 61 crystals, our DFT code and VASP agreed within 0.05 eV on a centre and 1 point on a share nine times in ten, but another choice of orbitals often changes a share by 10 to 60% of itself, and typically moves a centre by 0.1 eV, or by 0.3 for an early metal's d and 0.7 for a metal's p."}, "notes": ["Our DFT code projects the states on free atoms' orbitals, made orthogonal by Löwdin's method, and our own script averages over energy, so counts and shares are approximate.", "A shell's centre is the mean energy of the middle 80% of its filled states, over all its element's atoms, and its marks are the means around their 10% and 90% points. Its count includes its share of the bonds, so a formally empty shell has one too.", "Energies are from the Fermi level, and states are counted down to −17 eV. A shell may have gaps between its marks, so its centre is a mean and needn't be a level. Weight in a distant band can pull a mark far out, and the centre too.", "Densities of states are of both spins, and are converged to about 5%, except beside narrow peaks and in dips. Those at the Fermi level are averaged over about 0.1 eV, so beside a steep edge they take in its tail.", "The rest of the states lies in shells that aren't named, such as most elements' outer s, or in no orbital, as between the atoms. Most metals' empty p shells aren't projected on, so their neighbours' counts and shares take in part of that weight.", "The empty d shell of Sr is projected on for the shares, and not for the counts.", "The d shell of Sr is wide enough to take in part of the neighbours' states, so its weight at the Fermi level can be too high.", "These states are calculated without spin–orbit coupling, which would split Bi 6p."], "caution": "The crystal's structure or ground state is in some doubt; see the notes after the results.", "structure": {"cell": {"a": 9.566, "c": 9.455}, "sites": [["Sr", "16e", 0.0726, 0.1724, 0.3169], ["Bi", "4a", 0, 0, 0], ["P", "8d", 0.3764, 0.25, 0.125]], "relaxed_in": "r²SCAN+rVV10", "starting_structure": "a calculated one from the Alexandria database"}, "values": {"filled_shells": {"Bi 6s": {"electrons_per_atom": 1.8, "centre_eV": -9.71, "lower_mark_eV": -9.8, "upper_mark_eV": -9.4}, "Bi 6p": {"electrons_per_atom": 4.7, "centre_eV": -0.95, "lower_mark_eV": -2.1, "upper_mark_eV": -0.2}, "P 3p": {"electrons_per_atom": 4.8, "centre_eV": -0.98, "lower_mark_eV": -2.0, "upper_mark_eV": -0.3}}, "states_at_the_fermi_level_per_eV_per_atom": 0.82, "mean_states_per_eV_per_atom_in_ranges_from_the_fermi_level": {"−1.5 to 0 eV": 1.18, "−0.3 to 0 eV": 0.98, "0 to 0.3 eV": 0.43, "0 to 1.5 eV": 0.099}, "shares_at_the_fermi_level_percent": {"P 3p": 41, "Bi 6p": 34, "Sr 4d": 22, "the rest": 3}, "states_at_the_fermi_level_per_eV_per_atom_of_its_element": {"Sr 4d": 0.31, "Bi 6s": 0.007, "Bi 6p": 1.97, "P 3p": 1.18}}, "ground_state": {"method": "r²SCAN+rVV10", "program": "our DFT code", "energy_above_hull_meV_per_atom": 96, "magnetic_order": "none"}, "notes_on_the_results": {"notes": ["Within 1.5 eV of the Fermi level the density of states, per eV and atom and averaged over about 0.1 eV, is highest (1.72) at −1.00 eV. It stays above half of that from −1.18 to −0.18 eV. Within 1.5 eV of the Fermi level it is lowest (0.000) at +1.40 eV.", "The remaining notes are on the crystal's structure and ground state.", "Spin–orbit coupling takes the ground state's density of states at the Fermi level from 0.82 to 0.66 per eV per atom. So large a change may come from a sharp peak, and is then unreliable."]}, "run_times": {"this_property": ["Our DFT code, r²SCAN+rVV10 single point with density of states, 2 runs (14 atoms, 6×6×6 k-mesh, 10×10×10 k-mesh for the density of states): 47 to 50 s each on 16 vCPUs (AMD EPYC).", "Of these, the runs added for the analysis of the shells (methods run: r²SCAN+rVV10) used 13 vCPU-minutes.", "Of these, the runs added for the analysis of the Fermi level (methods run: r²SCAN+rVV10) used 13 vCPU-minutes.", "A calculation may also rest on runs that weren't added for it."]}}